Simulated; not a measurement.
{"formula": "LaSF", "space_group": "P4/nmm", "property": "effective masses", "method": {"name": "r²SCAN without spin–orbit coupling or phonons, as the bare bands' conductivity masses, averaged over each edge's carriers at 300 K", "program": "The DFT code and BoltzTraP2 26.3.1", "known_error": "In our tests against HSE06 with spin–orbit coupling, r²SCAN's mean masses were 8% off for the electrons of 12 semiconductors and 13% off for the holes of nine, which were mostly too light."}, "notes": ["A carrier's mass is the harmonic mean over directions.", "The distance to the next band is the least at one k-point, among the states within 0.1 eV of the edge.", "The remaining notes are on the crystal's structure and ground state.", "The gap in r²SCAN is typically 20 to 30% too narrow, by our tests."], "caution": "The crystal's structure or ground state is in some doubt; see the notes after the results.", "structure": {"origin_choice": 2, "cell": {"a": 4.054, "c": 6.972}, "sites": [["La", "2c", 0.25, 0.25, 0.2299], ["S", "2c", 0.25, 0.25, 0.6517], ["F", "2a", 0.75, 0.25, 0]], "relaxed_in": "r²SCAN", "starting_structure": "a measured one from the Crystallography Open Database"}, "values": {"electron_mass_mₑ": 0.49, "electron_masses_by_direction_mₑ": {"in the ab plane": 0.39, "along c": 1.1}, "electron_density_of_states_mass_mₑ": 0.54, "effective_density_of_conduction_states_at_300_K_per_cm3": 9.9e+18, "conduction_bottom_at": "Γ", "distance_to_the_next_conduction_band_eV": 1.19, "hole_mass_mₑ": 1.4, "hole_masses_by_direction_mₑ": {"in the ab plane": 2.3, "along c": 0.81}, "hole_density_of_states_mass_mₑ": 2.2, "effective_density_of_valence_states_at_300_K_per_cm3": 8e+19, "valence_top_at": "Γ", "distance_to_the_next_valence_band_eV": 0.0}, "ground_state": {"method": "r²SCAN", "program": "dft", "energy_above_hull_meV_per_atom": 0, "magnetic_order": "none"}, "notes_on_the_results": {"notes": ["The remaining notes are on the crystal's structure and ground state.", "Learned potentials relaxed some other structures of this formula and put them higher, and DFT didn't calculate them, so one may still be lower."]}, "run_times": {"this_property": ["r²SCAN single point with band energies, 6 runs (6 atoms, 72 k-points): from 6 s (bands at 56 k-points) to 19 s (bands at 320 k-points) on 4 vCPUs, summing to 85 s.", "BoltzTraP2, band interpolation and Boltzmann transport (6 atoms, 4 bands, 618 irreducible k-points): 26 s on 4 vCPUs (AMD EPYC).", "Together these used 7.4 vCPU-minutes."]}}